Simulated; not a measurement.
{"title": "Selective deposition: binding and first reactions of MoCl₅ [molybdenum pentachloride] on W(110), with half a layer of O in threefold hollows (2×1)", "notation": "A star marks what is bound to the surface.", "series": [{"series": "Selective deposition: MoCl₅ [molybdenum pentachloride] on each surface", "what_changes": "the surface"}, {"series": "Selective deposition: each precursor on W(110), with half a layer of O in threefold hollows (2×1)", "what_changes": "the precursor"}], "method": {"slab": "The slab was cut from the bulk crystal, with 4 atomic layers. The lowest 2 are held at the bulk's places. For this record DFT relaxed all but the 32 held atoms of the slab's 72 (W₆₄O₈), in a periodic cell of 10.95 by 10.95 Å at 109° (1.13 nm²) that is 27.5 Å high.", "dft": "Plane-wave PAW DFT, with a cutoff of 540 eV (around which the plane waves fade out), a 3×3 mesh of k-points centred on Γ, Gaussian smearing of 0.2 eV and a dipole correction. Each gas is one molecule in a box, at the same cutoff. Structures were converged on r²SCAN+rVV10's own forces, to 0.03 eV/Å unless a doubt says otherwise, by our optimiser, in which a learned potential only chooses the next point. Each energy is then a single point with a search for lower electronic states, magnetic ones included. The values in optB88-vdW, rev-vdW-DF2 and RPBE are such single points on r²SCAN+rVV10's structures, and not those methods' own minima or saddles. RPBE has no dispersion term, so can put a state that dispersion binds, as it does a large adsorbed molecule, far too high.", "search_for_poses": "Poses of the whole molecule were proposed by the learned potential PET-MAD-S 1.6.0 and another learned potential, from 208 starts and by brief heating. DFT relaxed 10 of the lowest. The bound state is the lowest that stayed whole, of those and of the reactions' own starts, and a lower one may exist.", "search_for_reactions": "The sorts of reaction were chosen by rule, from the molecule's groups and the face's sites. Each was searched with the potential PET-MAD (PET-MAD-S 1.6, learned from r²SCAN without spin), with D3(BJ) added, from many docked starts at a few sites of each kind and from the lowest poses, by climbing from half-made bonds and by driving them. DFT followed the likeliest paths of the likeliest sorts, going by their tops and by how firmly their products are held. A product is its own path's, and a lower one may lie at another site. A saddle has a negative curvature in DFT, and was followed down on both sides. No barrier was searched for between the gas, the bound state and a path's own start. A lower path, or another reaction altogether, may exist.", "warnings": "The optimiser's points go through the program's interface for dynamics, which can warn of a trajectory's energy whenever the search jumps to an unrelated structure. A real change of electronic state at a given structure shows against its single point, and is then listed as a doubt.", "states": "All of these are r²SCAN+rVV10's, unless a key names another method. An atom's number is its place in the cell, and a bonded neighbour is any atom within about 1.3 times the sum of the covalent radii, which at a saddle can be a mere contact. Energies count from the surface before the step, with any arriving gas far away. An imaginary wavenumber is from DFT's curvature along a direction that the optimiser's model gave, so its size is a lower limit. Atoms' moments are Hirshfeld's. Where a molecule has no bound empty level, its LUMO is a state of its box. A d band's centre is taken from 10 eV below the Fermi level to 5 eV above. The dipole is the whole cell's, and is positive where its positive end is on top. Positions are those of the molecule and the atoms that hold it, with the vacuum along +z."}, "known_errors": ["This method's transition states missed our check against measurements: r²SCAN+rVV10 put 18 of 19, mostly of small molecules on silicon and metals, lower against the gas than experiments do, and was off by 0.38 eV on average (76% of their mean size, or 3.7 decades in a rate at 250 °C), and rev-vdW-DF2 by 0.30 eV (59%). A second check judged r²SCAN+rVV10's mean errors by pass marks that we fixed beforehand. Its measurements are mostly of small molecules, and its desorptions mostly of weakly bound ones, near 200 K. The 55 free-energy barriers to desorption from metals were 22% off, mostly too high, which passes, but is no better than guessing one value for all (rev-vdW-DF2 was 30% off, mostly too low, and misses). Without Au and Ag r²SCAN+rVV10's error is 32%, which would miss. The 31 on bare oxides and graphite were 18% off, which passes (rev-vdW-DF2 was 29% off, and misses). The 20 prefactors of desorption were 1.5 decades off, mostly too high, which only just passes, but is no better than guessing one value for all. The 16 free-energy barriers to a first reaction on metals were 26% off, mostly too low, which misses (rev-vdW-DF2 was 26% off, mostly too low, and misses). The 14 free-energy barriers to a layer's decomposition on metals were 51% off, mostly too high, which misses, and is no better than guessing one value for all (rev-vdW-DF2 was 50% off, and misses). The worst was four times too high, in a perfect layer that left its fragments no free site, and 3 more layers gave no value. The 10 chances that a precursor reacts at a collision were 4.2 decades off, too high in 8, which misses, and is no better than guessing one value for all (rev-vdW-DF2 was 4.0 decades off, too high in 8, and misses). About half of those references are our estimates from the dose that saturates a face, whereas the calculation is for its best site. The 12 chances that H₂ or CH₄ reacts at a collision with a metal were 1.6 decades off, too high in 12, which passes (rev-vdW-DF2 was 1.0 decades off, too high in 10, and passes). The 43 full layers' densities were 27% off, which misses. On metals the outcome was right for 42 of 43 molecules that react on heating, and 18 of 27 that leave whole, which misses. Another 5 of its slowest cases hadn't ended. No rate was checked for a precursor of Mo, Ru or Hf, on a native oxide, or for any precursor on a layer.", "In r²SCAN+rVV10, 39 bound states moved by 0.02 eV on average (1% of the binding), and by 0.2 eV at most. The tops of 34 fastest reactions moved by 0.11 eV (11% of the barrier): four were lower by 0.1 to 0.5 eV, and three were higher, the worst by 0.8 and 1.2 eV. Once a slower reaction's top fell by 0.5 eV, which made it the fastest. Both searches share their potentials and their rules for sites, so they can miss the same path.", "Outside the rates, energies are electronic ones, extrapolated to no smearing, with no zero-point, thermal or entropy terms and no spin–orbit coupling. They hold for this slab and coverage, and the slab's size wasn't varied for this case.", "The face is one ideal slab, without steps, defects or impurities other than any that its description names, and it carries one such molecule in each cell.", "These are calculated steps on ideal slabs, and no forecast of whether or where a film grows, even where the methods agree. A rule that we built on such steps called 22 of 50 published cases of selective deposition rightly (44%), where always saying “no selectivity” gets 25."], "binding": {"value": {"quantity": "adsorption energy, which is negative where it binds. With its sign turned it's the barrier to desorption, if none lies in the way of adsorption", "eV": {"r²SCAN+rVV10": -2.44, "optB88-vdW": -1.98, "rev-vdW-DF2": -1.87, "RPBE": -0.65}, "agreement": "The slab's 3 methods with dispersion agree on the sign, and span 0.57 eV, or 23% of r²SCAN+rVV10's value. RPBE, without dispersion, has the same sign as r²SCAN+rVV10."}, "relaxed_poses_above_the_lowest_in_r²SCAN+rVV10_eV": "0.00 (it reacted), 0.00 (it reacted), 0.10 (it reacted), 0.11 (it reacted), 0.36 (it reacted), 0.38 (it reacted), 1.16 (it reacted), 1.54, 1.57, 1.78 (it reacted). These are the relaxations' own energies, before any search for a lower magnetic state.", "held_by": "3 bonds between its Cl and the face's W", "shortest_distances_Å": {"its Cl to the face's W": 2.52}, "its_most_stretched_bond": "Mo–Cl, by 20%", "states": {"the surface alone": {"bonded_neighbours_Å": {"W53": "O65 2.05, O68 2.07, 10 W at 2.63 to 3.19", "W57": "O69 2.04, 10 W at 2.63 to 3.20"}, "bader_charges_e": {"W53": 0.65, "W57": 0.38}, "work_function_eV": 5.13, "d_band_centres_from_the_fermi_level_eV": {"W53": -0.48, "W57": -0.55}, "dipole_e_Å": 0.0}, "the free molecule": {"bonded_neighbours_Å": {"Mo73": "Cl78 2.22, Cl77 2.24, Cl74 2.24, Cl76 2.31, Cl75 2.31", "Cl77": "Mo73 2.24"}, "bader_charges_e": {"Mo73": 2.08, "Cl77": -0.39}, "moments_muB": {"molecule": 1.0, "Mo73": 0.79}, "homo_lumo_gap_eV": {"r²SCAN+rVV10": 0.49}}, "the bound molecule": {"bonded_neighbours_Å": {"W53": "O65 2.05, O68 2.10, Cl77 2.62, 10 W at 2.65 to 3.21", "W57": "O69 2.08, Cl77 2.52, 10 W at 2.65 to 3.21", "Mo73": "Cl75 2.24, Cl76 2.24, Cl74 2.26, Cl78 2.34, Cl77 2.68", "Cl77": "W57 2.52, W53 2.62, Mo73 2.68"}, "bader_charges_e": {"W53": 0.75, "W57": 0.56, "Mo73": 1.82, "Cl77": -0.59, "sum over the atoms from the gas": -0.66}, "moments_muB": {"cell": 2.02, "W53": 0.0, "W57": 0.0, "Mo73": 1.59, "Cl77": 0.03}, "work_function_eV": 5.52, "dipole_e_Å": -0.26}}, "vibrations": {"method": "r²SCAN+rVV10, harmonic, with imaginary wavenumbers written as negative", "moving_atoms": "Cl5Mo", "zero_point_energy_less_the_reactants_eV": 0.01, "wavenumbers_per_cm": [431, 405, 391, 296, 247, 202, 168, 153, 130, 125, 121, 95, 78, 61, 57, 32, 28, 11]}, "positions_Å": "W53 6.41 5.14 12.75; W57 9.06 5.22 12.70; W60 9.93 2.65 12.75; Mo73 8.68 4.01 16.88; Cl74 9.36 2.61 18.53; Cl75 10.20 5.62 17.18; Cl76 6.61 4.41 17.64; Cl77 7.86 5.59 14.89; Cl78 9.05 2.38 15.24"}, "reactions": [{"sort": "a reaction in which its Mo–Cl bond parts", "equation": "MoCl₅ → MoCl₄* + Cl*", "reacting_bonds": {"where_the_path's_search_began": "as in a pose that reacted while it was relaxed", "bonds_to_break": ["Mo73–Cl75"], "pairs_that_the_search_drew_together": ["Cl75–W64", "Mo73–O66"]}, "outcome": "No barrier was found along this path. DFT followed it downhill to the reacted state. It starts 0.62 eV below the reactants apart, with the gas's nearest atom 3.2 Å from one of the surface's.", "values": [{"quantity": "reaction energy with all the products on the surface, from the reactants apart", "eV": {"r²SCAN+rVV10": -3.96, "optB88-vdW": -3.28, "rev-vdW-DF2": -3.19, "RPBE": -1.21}, "agreement": "The slab's 3 methods with dispersion agree on the sign, and span 0.77 eV, or 19% of r²SCAN+rVV10's value. RPBE, without dispersion, has the same sign as r²SCAN+rVV10."}], "states": [{"state": "the path's start", "is": "no minimum, but the point from which DFT's free relaxation began, as the potential's search placed it", "energy_eV": -0.62, "lengths_Å": {"Mo73–Cl75": 2.34, "Cl75–W64": 4.36, "Mo73–O66": 5.17}}, {"state": "the path's end", "is": "a minimum", "energy_eV": -3.96, "lengths_Å": {"Mo73–Cl75": 4.4, "Cl75–W64": 2.59, "Mo73–O66": 2.16}, "bonded_neighbours_Å": {"W64": "O72 2.06, O71 2.09, Cl75 2.59, 10 W at 2.68 to 3.18", "O66": "W54 2.04, W55 2.07, W50 2.19, Mo73 2.16", "Mo73": "O66 2.16, O65 2.17, Cl76 2.28, Cl77 2.28, Cl74 2.48, Cl78 2.49, W54 3.05", "Cl75": "W52 2.47, W64 2.59, W49 2.66"}, "bader_charges_e": {"W64": 0.78, "O66": -1.21, "Mo73": 1.86, "Cl75": -0.53, "sum over the atoms from the gas": -0.79}, "moments_muB": {"cell": 2.41, "W64": 0.0, "O66": 0.02, "Mo73": 1.91, "Cl75": 0.0}, "work_function_eV": 5.9, "dipole_e_Å": -0.5, "other_bonds_since_the_reactants": "W49–Cl75, W50–Cl74, W52–Cl75, W54–Mo73, W58–Cl78 and O65–Mo73 formed"}], "positions_Å": {"the path's end": "W49 3.49 5.19 12.70; W50 2.58 7.75 12.77; W52 4.50 2.60 12.72; W54 5.48 7.73 12.62; W55 -2.70 -0.01 12.67; W58 0.79 -2.52 12.79; W64 1.82 2.57 12.73; O65 5.01 6.12 13.91; O66 4.21 8.69 13.90; Mo73 4.80 7.48 15.58; Cl74 2.37 7.05 15.24; Cl75 3.26 3.45 14.69; Cl76 4.51 9.24 17.00; Cl77 5.22 5.77 17.02; Cl78 7.20 8.01 15.19"}}, {"sort": "scission of its Mo–Cl bond", "equation": "MoCl₅ → MoCl₄* + Cl*", "reacting_bonds": {"where_the_path's_search_began": "with the molecule's Mo brought to an O atom bonded to three W, and its Cl to a W atom bonded to two O and ten W", "bonds_to_break": ["Mo73–Cl74"], "pairs_that_the_search_drew_together": ["Mo73–O72", "Cl74–W64"]}, "outcome": "One saddle was found on the path.", "doubts": ["Some of these results are doubtful; see the notes after them."], "values": [{"quantity": "barrier, from the bound molecule to the highest saddle", "eV": {"r²SCAN+rVV10": 0.06, "optB88-vdW": 0.1, "rev-vdW-DF2": 0.1, "RPBE": 0.18}, "agreement": "The slab's 3 methods with dispersion span 0.04 eV, about a value near zero."}, {"quantity": "energy of the highest saddle, from the reactants apart", "eV": {"r²SCAN+rVV10": -2.37, "optB88-vdW": -1.88, "rev-vdW-DF2": -1.77, "RPBE": -0.47}, "agreement": "The slab's 3 methods with dispersion agree on the sign, and span 0.60 eV, or 25% of r²SCAN+rVV10's value. RPBE, without dispersion, has the same sign as r²SCAN+rVV10."}, {"quantity": "reaction energy with all the products on the surface, from the reactants apart", "eV": {"r²SCAN+rVV10": -3.87, "optB88-vdW": -3.19, "rev-vdW-DF2": -3.11, "RPBE": -1.08}, "agreement": "The slab's 3 methods with dispersion agree on the sign, and span 0.76 eV, or 20% of r²SCAN+rVV10's value. RPBE, without dispersion, has the same sign as r²SCAN+rVV10."}], "notes": ["In the potential, 6 of the 15 paths that were found reached the product with no saddle."], "states": [{"state": "the saddle", "is": "a saddle", "energy_eV": -2.37, "lengths_Å": {"Mo73–Cl74": 2.64, "Mo73–O72": 3.27, "Cl74–W64": 3.81}, "imaginary_wavenumber_per_cm": 24, "bonded_neighbours_Å": {"W64": "O72 2.03, O71 2.09, 10 W at 2.64 to 3.21, Cl75 2.87", "O72": "W64 2.03, W60 2.03, W61 2.12", "Mo73": "Cl77 2.23, Cl78 2.25, Cl76 2.27, Cl75 2.42, Cl74 2.64", "Cl74": "W49 2.55, W61 2.60, Mo73 2.64"}, "bader_charges_e": {"W64": 0.72, "O72": -1.16, "Mo73": 1.79, "Cl74": -0.58, "sum over the atoms from the gas": -0.74}, "moments_muB": {"cell": 2.24, "W64": 0.01, "O72": 0.0, "Mo73": 1.74, "Cl74": 0.03}, "work_function_eV": 5.73, "dipole_e_Å": -0.39, "other_bonds_since_the_reactants": "W49–Cl74, W52–Cl75, W61–Cl74 and W64–Cl75 formed"}, {"state": "the path's end", "is": "a minimum", "energy_eV": -3.87, "lengths_Å": {"Mo73–Cl74": 4.15, "Mo73–O72": 2.17, "Cl74–W64": 4.13}, "bonded_neighbours_Å": {"W64": "O72 2.03, O71 2.15, 10 W at 2.62 to 3.20, Mo73 3.03", "O72": "W64 2.03, W61 2.09, W60 2.19, Mo73 2.17", "Mo73": "O71 2.16, O72 2.17, Cl76 2.28, Cl77 2.28, Cl78 2.48, Cl75 2.49, W64 3.03", "Cl74": "W49 2.49, W50 2.60, W61 2.62"}, "bader_charges_e": {"W64": 0.56, "O72": -1.21, "Mo73": 1.85, "Cl74": -0.52, "sum over the atoms from the gas": -0.8}, "moments_muB": {"cell": 2.44, "W64": 0.02, "O72": 0.03, "Mo73": 1.92, "Cl74": 0.0}, "work_function_eV": 5.94, "dipole_e_Å": -0.52, "other_bonds_since_the_reactants": "W49–Cl74, W50–Cl74, W52–Cl75, W60–Cl78, W61–Cl74, W64–Mo73 and O71–Mo73 formed"}], "notes_on_the_results": {"doubts": ["At the saddle none of the step's own bonds is clearly forming or breaking: each is either well beyond a bond's length or little changed by the unstable mode, in which Cl76 moves most. So it's either a very loose saddle or that of another motion on the way, such as a group's turning. Values that rest on it are this path's, and a better path may lie lower."]}}], "rates": {"about": "Rates are by transition-state theory, from each named method's energies on r²SCAN+rVV10's structures, with a value for each temperature. The spread is the range of the methods' logarithms. rev-vdW-DF2 and optB88-vdW are close kin, so their agreement shows little. Gases are ideal, with their translation, rigid rotation, symmetry number and spin. Calculated vibrations are r²SCAN+rVV10's harmonic ones, of the whole molecule and of the surface's light atoms that it engages. A small imaginary one counts as real, and any under 50 cm⁻¹ is raised to that. Estimated vibrations come from a rule of ours, which turns a gas's rigid motions into soft vibrations and is fitted to calculated ones, so their prefactors are only typical ones. On 919 calculated states, most of them outside that fit, it misses the free energy's thermal part by 12% on average (about 13-fold in a rate at 280 °C), and by far more with bulky ligands, so it's shifted to match a like calculated state where there is one. Every site is taken to cover 0.2 nm², to match the calculated one, to ignore its neighbours and to trap each molecule that strikes it while it's empty. Desorption follows from that by detailed balance. “At once” marks a constant over kT/h, about 10¹³ s⁻¹, where this theory fails and no spread is given. A reaction's rate is how fast an unreacted site is converted for good, if that were its only reaction. A product can fall back until its by-product leaves, or until a further step uses it up, which is assumed to take a second. Only the time that a site spends unreacted is counted, so a rate can exceed that step's. A reaction with no barrier, whose product lies below the bound molecule, is taken straight from the gas, with no wait as that molecule, so its rate is an upper limit. The rate includes the wait for a molecule, so it can't exceed the collisions, and methods that all reach that limit may still differ on the barrier. Tunnelling, other conformers and a weakly bound molecule's free gliding are left out, so the spread isn't the whole error. These are single steps on an ideal face, and not rates of growth.", "celsius": [150, 250, 350, 450], "gas_pressure_Pa": 10, "log10_collisions_with_a_site_per_second": [4.2, 4.1, 4.1, 4.1], "the_whole_molecule": {"vibrations": "calculated", "entropy_of_adsorption_J_per_mol_K_at_250_C_and_1_bar": -179, "desorption": {"log10_prefactor_per_second_at_250_C": 17.3, "arrhenius_activation_energy_eV_at_250_C": {"r²SCAN+rVV10": 2.33, "rev-vdW-DF2": 1.76, "optB88-vdW": 1.87}, "log10_rate_constant_per_second": {"r²SCAN+rVV10": [-10.5, -5.1, -1.6, 1.0], "rev-vdW-DF2": [-3.7, 0.4, 3.1, 5.0], "optB88-vdW": [-5.0, -0.7, 2.2, 4.2], "spread": [6.8, 5.5, 4.7, 4.0]}}, "log10_share_of_sites_taken_if_it_did_not_react": {"r²SCAN+rVV10": [0.0, 0.0, 0.0, 0.0], "rev-vdW-DF2": [0.0, 0.0, 0.0, -1.0], "optB88-vdW": [0.0, 0.0, 0.0, -0.4], "spread": [0.0, 0.0, 0.0, 1.0]}}, "reactions": [{"equation": "MoCl₅ → MoCl₄* + Cl*", "note": "No barrier was found on the path to its product, so its rate is an upper limit.", "vibrations": "calculated", "log10_chance_that_a_colliding_molecule_reacts_before_it_leaves": {"r²SCAN+rVV10": [0.0, 0.0, 0.0, 0.0], "rev-vdW-DF2": [0.0, 0.0, 0.0, 0.0], "optB88-vdW": [0.0, 0.0, 0.0, 0.0], "spread": [0.0, 0.0, 0.0, 0.0]}, "log10_rate_per_site_per_second_if_it_were_the_only_reaction": {"r²SCAN+rVV10": [4.2, 4.1, 4.1, 4.1], "rev-vdW-DF2": [4.2, 4.1, 4.1, 4.1], "optB88-vdW": [4.2, 4.1, 4.1, 4.1], "spread": [0.0, 0.0, 0.0, 0.0]}}, {"equation": "MoCl₅ → MoCl₄* + Cl*", "vibrations": "calculated and estimated", "over_its_transition_state_from_the_bound_molecule": {"log10_prefactor_per_second_at_250_C": 12.5, "log10_rate_constant_per_second": {"r²SCAN+rVV10": [11.2, 11.4, 11.6, 11.7], "rev-vdW-DF2": [10.8, 11.1, 11.3, 11.5], "optB88-vdW": [10.8, 11.1, 11.4, 11.5], "spread": [0.4, 0.3, 0.3, 0.2]}}, "log10_rate_per_site_per_second_if_it_were_the_only_reaction": {"r²SCAN+rVV10": [4.2, 4.1, 4.1, 4.1], "rev-vdW-DF2": [4.2, 4.1, 4.1, 4.1], "optB88-vdW": [4.2, 4.1, 4.1, 4.1], "spread": [0.0, 0.0, 0.0, 0.0]}}]}, "run_times": ["placing of the adsorbate's starts, by geometry alone: 2 s on 4 vCPUs (AMD EPYC).", "relaxations with a learned potential, and not DFT, 2 runs (78 atoms): 1 to 25 s each on one shared H100.", "anneals by molecular dynamics, and relaxations with a learned potential, and not DFT, 4 runs (78 atoms): 9 to 62 s each on one shared H100.", "search for poses with the learned potential PET-MAD-S 1.6.0 and D3 (78 atoms): 612 s on 16 vCPUs (AMD EPYC).", "r²SCAN+rVV10 relaxation, with the learned potential PET-MAD choosing the steps, 5 runs (72 atoms): 273 to 469 s each on 16 vCPUs (Intel Xeon).", "r²SCAN+rVV10 single point, with a search for lower electronic states, 5 runs (72 atoms): 608 to 1,455 s each on 16 vCPUs (AMD EPYC, Intel Xeon).", "r²SCAN+rVV10 relaxation of a molecule in the DFT code, with the learned potential PET-MAD choosing the steps (6 atoms): 104 s on 8 vCPUs (AMD EPYC).", "r²SCAN+rVV10 single point of a molecule in the DFT code, with a search for lower electronic states (6 atoms): 59 s on 8 vCPUs (AMD EPYC).", "r²SCAN+rVV10 relaxation, with the learned potential PET-MAD choosing the steps, 11 runs (78 atoms): 364 to 4,274 s each on 32 vCPUs (AMD EPYC, Intel Xeon).", "r²SCAN+rVV10 single point, with a search for lower electronic states, 12 runs (78 atoms): 344 to 952 s each on 32 vCPUs (AMD EPYC, Intel Xeon).", "search for the step's paths with the learned potential PET-MAD and D3(BJ) (78 atoms): 3,584 s on 16 vCPUs (AMD EPYC).", "r²SCAN+rVV10 search for saddles and their ends in the DFT code, with the learned potential PET-MAD choosing the steps, 3 runs (78 atoms): 6,253 to 55,767 s each on 32 vCPUs (AMD EPYC, Intel Xeon).", "rev-vdW-DF2 single point of a molecule in the DFT code, with a search for lower electronic states (6 atoms): 35 s on 8 vCPUs (AMD EPYC).", "optB88-vdW single point of a molecule in the DFT code, with a search for lower electronic states (6 atoms): 36 s on 8 vCPUs (AMD EPYC).", "RPBE single point of a molecule in the DFT code, with a search for lower electronic states (6 atoms): 35 s on 8 vCPUs (AMD EPYC).", "rev-vdW-DF2 single point, with a search for lower electronic states (72 atoms): 310 s on 16 vCPUs (AMD EPYC).", "optB88-vdW single point, with a search for lower electronic states (72 atoms): 802 s on 16 vCPUs (AMD EPYC).", "RPBE single point, with a search for lower electronic states (72 atoms): 347 s on 16 vCPUs (AMD EPYC).", "rev-vdW-DF2 single points on 4 structures in the DFT code, with a search for lower electronic states (78 atoms): 1,071 s on 32 vCPUs (AMD EPYC).", "optB88-vdW single points on 4 structures in the DFT code, with a search for lower electronic states (78 atoms): 1,664 s on 32 vCPUs (Intel Xeon).", "RPBE single points on 4 structures in the DFT code, with a search for lower electronic states (78 atoms): 1,038 s on 32 vCPUs (AMD EPYC).", "rev-vdW-DF2 single points on 3 structures in the DFT code, with a search for lower electronic states (78 atoms): 2,138 s on 32 vCPUs (Intel Xeon).", "optB88-vdW single points on 3 structures in the DFT code, with a search for lower electronic states (78 atoms): 731 s on 32 vCPUs (AMD EPYC).", "RPBE single points on 3 structures in the DFT code, with a search for lower electronic states (78 atoms): 1,310 s on 32 vCPUs (Intel Xeon).", "rev-vdW-DF2 single point, with a search for lower electronic states, 2 runs (78 atoms): 211 to 282 s each on 32 vCPUs (AMD EPYC).", "optB88-vdW single point, with a search for lower electronic states, 2 runs (78 atoms): 249 to 314 s each on 32 vCPUs (AMD EPYC, Intel Xeon).", "RPBE single point, with a search for lower electronic states, 2 runs (78 atoms): 183 to 350 s each on 32 vCPUs (AMD EPYC, Intel Xeon).", "r²SCAN+rVV10 force constants by finite differences in the DFT code, 2 runs (78 atoms): 2,123 to 2,667 s each on 32 vCPUs (AMD EPYC).", "r²SCAN+rVV10 force constants by finite differences in the DFT code (6 atoms): 446 s on 8 vCPUs (AMD EPYC).", "r²SCAN+rVV10 force constants by finite differences in the DFT code (72 atoms): 1,288 s on 16 vCPUs (Intel Xeon)."]}